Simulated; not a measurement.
{"molecule": "SnCl3(OEt)", "what": "The cross section and rate for the ionisation of trichloro(ethoxo)tin by electrons, with its polarisability, in the gas", "formula": "C2H5Cl3OSn", "ligands": {"OEt": "ethoxo"}, "about": "Each species is calculated as one molecule in vacuum, in its lowest form found. Molecules are chosen to fill series, and some have never been made.", "series": ["The ions of MCl3(OEt), in the gas", "The ions of SnCl3X, in the gas", "The ions of SnClₙ(OEt), in the gas", "The ions of SnCl₄₋ₙ(OEt)ₙ, in the gas"], "method": {"structure": "The lowest form found of the neutral, a singlet, from starts that the learned potential OrbMol-v2 proposed. It was relaxed in ωB97X-D3(BJ), in PySCF.", "cross_section": "The binary-encounter-Bethe (BEB) model of Kim and Rudd (Phys. Rev. A 50, 3954), a formula with no fitted constant, on the binding and kinetic energies of Hartree–Fock orbitals from PySCF 2.15.1. Those are in def2-TZVP. The level with the largest share (93%) of the orbital that ωB97X-D3(BJ)'s ion lacks is moved to ωB97M-V's vertical ionisation energy, as is any that lies above that, and the others keep Hartree–Fock's energies, which are often too deep. The rates depend strongly on those levels, so they're rougher than the peak. It's the total over all the ions that a collision gives, but leaves out excitation followed by autoionisation. Orbitals of like energies are listed together. Atoms beyond Ne have that basis uncontracted, and SBKJC core potentials, after Huo and Kim (Chem. Phys. Lett. 319, 576). Ionisation from those cores is left out.", "on_G₀W₀'s_levels": "The same sum, on ωB97X-D3(BJ)'s orbitals in that basis, with their binding energies from PySCF's G₀W₀ (density-fitted, by analytic continuation), and with no level moved. Each estimates a band of the photoelectron spectrum, without spin–orbit coupling, though beyond about 20 eV a real band often breaks up into satellites. Levels that DFT puts deeper than 40 eV only keep DFT's energies, and are marked so. A level's make-up is Löwdin's, in the free atoms' orbitals.", "dipole_and_polarisability": "ωB97M-V without its VV10 term, in PySCF, with all electrons in x2c-TZVPPall and diffuse functions. The polarisability is the electronic part alone, from the dipole in small static fields."}, "checks_against_measurements": ["On 13 measured peak cross sections of main-group molecules (etchants, CO2 and halides of Si, Ga, Ge and Sn), BEB on Hartree–Fock's levels is off by a mean of 1.54 Å² (20.6%), and it misses the limits that were set beforehand (20% in values, 50% in their differences, and 85% of those with the right sign). Its mean signed error is -9.8%, and its largest is 3.71 Å². Its differences between related molecules are 38% off, and 10 of the 11 that are clearly not zero have the right sign. On those 13, BEB on G₀W₀'s levels is off by 22.7%, and misses the limits too. On 7 more (alcohols, oxides of nitrogen and C2H2), which are too few to judge, the two are off by 12.5% and 20.6%, or 16.1% and 19.5% with a rough value for SiMe4.", "The rates, and the cross sections away from the peak, aren't checked.", "On 240 measured photoelectron bands up to 20 eV, of 50 small closed-shell molecules with no metal (matched in order), G₀W₀ is off by a mean of 0.24 eV (1.6%) and at most 1.0 eV, which passes the limit of 3% that was set beforehand. On 58 measured first bands of closed shells, many with heavy atoms, G₀W₀ is off by a mean of 0.15 eV (1.3%) and at most 0.5 eV, which passes the limit of 3% that was set beforehand. Radicals' aren't checked.", "On 16 measured polarisabilities (of hydrides, halides, three metallocenes and OsO4), ωB97M-V is off by a mean of 0.31 Å³ (3.6%), which passes the limit of 6% that was set beforehand, as do its trends. It had no case like this one, so this counts as unchecked."], "vertical_ionisation_energy_eV": {"ωB97M-V": 10.64, "PBE0-D3(BJ)": 10.45, "r²SCAN-D4": 10.23, "B2GP-PLYP-D3(BJ)": 10.76, "CCSD(T)": 10.8}, "Hartree–Fock_orbitals_[binding_eV,kinetic_eV,electrons]": [[12.5, 50.1, 2, "moved to the ionisation energy"], [12.6, 42.1, 2], [13.0, 24.1, 6], [13.4, 23.3, 4], [13.7, 27.4, 2], [14.8, 22.4, 2], [14.8, 28.5, 4], [15.2, 29.9, 2], [16.3, 37.5, 2], [17.5, 33.9, 2], [17.8, 28.9, 2], [19.1, 28.1, 2], [23.3, 38.0, 2], [27.9, 39.5, 2], [29.8, 14.6, 4], [30.4, 13.5, 2], [36.6, 68.1, 2], [306.5, 435.9, 4], [559.8, 794.5, 2]], "BEB_cross_section_Å²": {"12 eV": 0.118, "15 eV": 1.4, "20 eV": 5.59, "30 eV": 11.7, "50 eV": 17.0, "70 eV": 18.2, "100 eV": 17.7, "200 eV": 14.0, "500 eV": 8.2, "1000 eV": 4.96}, "its_peak": {"eV": 76, "Å²": 18.2}, "BEB_rate_coefficient_for_Maxwellian_electrons_m³_per_s": {"kT = 2 eV": {"value": 2e-16, "with_the_methods'_highest_and_lowest_ionisation_energies": [2e-16, 2.2e-16]}, "kT = 3 eV": {"value": 2.3e-15, "with_the_methods'_highest_and_lowest_ionisation_energies": [2.2e-15, 2.4e-15]}, "kT = 5 eV": {"value": 1.9e-14, "with_the_methods'_highest_and_lowest_ionisation_energies": [1.9e-14, 1.9e-14]}, "kT = 10 eV": {"value": 1.1e-13, "with_the_methods'_highest_and_lowest_ionisation_energies": [1.1e-13, 1.1e-13]}}, "on_G₀W₀'s_levels": {"G₀W₀_levels_[binding_eV,kinetic_eV,electrons,make-up]": [[11.1, 54.7, 2, "66% O 2p"], [11.5, 47.0, 2, "48% O 2p"], [12.2, 24.2, 6, "98% Cl 3p"], [12.6, 23.3, 4, "97% Cl 3p"], [12.8, 27.3, 2, "73% Cl 3p"], [13.8, 32.3, 2, "36% C 2p, 26% H 1s"], [14.1, 23.4, 4, "68% Cl 3p"], [14.1, 30.1, 2, "45% C 2p, 29% H 1s"], [15.0, 37.8, 2, "41% C 2p, 28% O 2p"], [16.1, 35.1, 2, "36% C 2p, 26% O 2p"], [16.5, 26.5, 2, "48% C 2p, 20% H 1s"], [17.6, 26.3, 2, "27% Cl 3p, 20% Sn 5s"], [21.0, 38.7, 2, "30% C 2s, 28% H 1s"], [24.5, 40.9, 2, "51% C 2s, 26% H 1s"], [25.2, 14.7, 4, "88% Cl 3s"], [25.9, 13.6, 2, "81% Cl 3s"], [30.9, 67.6, 2, "64% O 2s"], [280.5, 435.5, 4, "99% C 1s", "DFT's"], [523.4, 793.9, 2, "100% O 1s", "DFT's"]], "BEB_cross_section_Å²": {"12 eV": 0.101, "15 eV": 2.21, "20 eV": 7.08, "30 eV": 13.9, "50 eV": 19.4, "70 eV": 20.5, "100 eV": 19.8, "200 eV": 15.5, "500 eV": 8.97, "1000 eV": 5.4}, "its_peak": {"eV": 72, "Å²": 20.5}, "BEB_rate_coefficient_for_Maxwellian_electrons_m³_per_s": {"kT = 2 eV": 2.9e-16, "kT = 3 eV": 3.1e-15, "kT = 5 eV": 2.4e-14, "kT = 10 eV": 1.4e-13}, "agreement": "Its first level, at 11.08 eV, is 4% above ωB97M-V's vertical ionisation energy. Its peak is 13% above that on Hartree–Fock's levels, and its rate at kT = 3 eV is 35% above theirs."}, "in_ωB97M-V": {"dipole_moment_D": 2.05, "mean_polarisability_Å³": 15.8}, "atoms_in_ωB97X-D3(BJ)_Å": "Sn 0.000 0.000 0.000; Cl -1.341 -1.300 -1.299; Cl -0.371 -0.542 2.188; Cl 2.202 -0.392 -0.489; C 1.035 2.909 1.263; C 0.548 2.853 -0.173; O -0.435 1.835 -0.379; H 0.194 3.023 1.950; H 1.583 2.000 1.535; H 1.717 3.752 1.400; H 0.057 3.790 -0.448; H 1.391 2.703 -0.858", "run_times": ["ωB97X-D3(BJ) relaxations of a neutral species, with its vibrations, and its single points in four functionals and with spin–orbit coupling, and its ions at that structure, its Hartree–Fock orbitals and its dipole in small fields, in PySCF (12 atoms): 1,038 s on 8 vCPUs (Intel Xeon).", "ωB97X-D3(BJ) single points of a neutral and its cation, with the neutral's Hartree–Fock orbitals and G0W0 levels, in PySCF (12 atoms): 221 s on 8 vCPUs (AMD EPYC)."]}